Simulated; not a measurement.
{"formula": "GdCuAl3", "space_group": "I4mm", "property": "Mössbauer parameters", "of": {"nucleus": "155Gd"}, "method": {"name": "r²SCAN", "program": "dft", "known_error": "In our tests its isomer shifts missed 17 measured ones by 0.02 mm/s on average, of a range of 0.7."}, "notes": ["The parameters are for atoms at rest. Velocities are for the γ ray of 86.5 keV. The coupling is eQVzz, for the ground level's tabulated quadrupole moment Q of +1270 mb (Stone, IAEA, INDC(NDS)-0833, 2021).", "The isomer shift is against a source in SmPd₃, from the density at the nucleus by a straight line that is fitted to the measured shifts of 17 sites. Thirteen of those sites are in closely related silicides, and none is in an oxide. In our tests on three metals, Vzz was 0.4 to 1.6 times the measured one.", "Spin–orbit coupling is left out, which can move the gradients at and beside Gd. In our tests it moved some heavy elements' by next to nothing, and Bi's in Bi₂Se₃ by over half.", "The gradients are those of the magnetic state, whose order, uneven filling of the orbitals or slight distortion can give a site a gradient or an asymmetry that the structure's symmetry forbids.", "The remaining notes are on the crystal's structure and ground state.", "r²SCAN can choose the wrong magnetic order in a metal."], "caution": "The crystal's structure or ground state is in some doubt; see the notes after the results.", "structure": {"cell": {"a": 4.148, "c": 10.612}, "sites": [["Gd", "2a", 0, 0, 0], ["Cu", "2a", 0, 0, 0.3716], ["Al", "2a", 0, 0, 0.5925], ["Al", "4b", 0, 0.5, 0.2517]], "relaxed_in": "r²SCAN", "starting_structure": "a calculated one from the Materials Project"}, "values": {"sites": {"Gd": {"isomer_shift_mm_per_s": 0.56, "quadrupole_coupling_mm_per_s": 3.44, "Vzz_1e21_V_per_m2": 7.82, "asymmetry": 0.01, "Vzz_axis": "along c"}}}, "ground_state": {"method": "r²SCAN", "program": "dft", "energy_above_hull_meV_per_atom": 0, "magnetic_order": "antiferromagnetic", "kind_of_order_is_decided_in_this_method": false}, "notes_on_the_results": {"notes": ["No hyperfine field is given, since in our tests at Eu and Gd its contact part was 3 to 8 times the whole measured field.", "The remaining notes are on the crystal's structure and ground state.", "The magnetic order is undecided, since the lowest states are too close to rank with confidence."]}, "run_times": {"this_property": ["r²SCAN single point with electric field gradients, 2 runs (10 atoms, spin-polarised): 61 s (1,152 k-points) and 1.8 min (2,304 k-points) on 16 vCPUs (AMD EPYC)."]}}